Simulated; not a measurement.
{"formula": "CsAlSiO4", "space_group": "Pna2_1", "property": "Seebeck coefficient against doping and temperature", "of": {"carriers": "holes"}, "method": {"name": "Boltzmann equation at a constant relaxation time, on HSE06's bands with spin–orbit coupling, as our own script fitted them to its levels and r²SCAN's", "program": "The DFT code and BoltzTraP2 26.3.1", "known_error": "In our only tests with gaps over 1 eV in r²SCAN, on three oxides and TiCoSb, whose gaps reach 2.2 eV, it fell short of all 14 measured coefficients, typically by a third. Our checks add no k-points between the lines that a note describes, so a value can occasionally be off by several times what they show, above all where many bands cross near an edge, as in a supercell."}, "notes": ["Each mass is that of one parabolic band with as many holes and the same conductivity or Seebeck coefficient.", "The values without an axis are for grains of all orientations side by side.", "While one sign of carrier conducts, the coefficient depends on how the relaxation time changes with energy, and not on its length. The second set of values has scattering in proportion to the density of states, which in doped crystals missed measurements by more, nearly always falling short, and sometimes had the wrong sign.", "Doping only moves the Fermi level in the static crystal's bands, which is crude at 10²¹ per cm³. Phonon drag and polarons are left out, and whether the crystal can be so doped or so heated isn't calculated.", "The remaining notes are on the crystal's structure and ground state.", "The gap in r²SCAN is typically 20 to 30% too narrow, by our tests."], "caution": "Some of these results are doubtful; see the notes after them.", "structure": {"cell": {"a": 8.936, "b": 9.446, "c": 5.436}, "sites": [["Cs", "4a", -0.0007, 0.2017, 0], ["Al", "4a", 0.1834, 0.4158, 0.4912], ["Si", "4a", 0.1899, 0.5846, 0.991], ["O", "4a", 0.0098, 0.5883, 0.9908], ["O", "4a", 0.2476, 0.2438, 0.4552], ["O", "4a", 0.2517, 0.487, 0.766], ["O", "4a", 0.2519, 0.5192, 0.2484]], "relaxed_in": "r²SCAN", "starting_structure": "a calculated one from the Materials Project"}, "values": {"net_doping_per_cm3": [1e+18, 1e+19, 1e+20, 1e+21], "seebeck_coefficient_microvolt_per_K": {"300 K": [727, 530, 336, 159], "600 K": [802, 604, 406, 209], "900 K": [835, 636, 438, 240]}, "seebeck_coefficient_with_scattering_by_density_of_states_microvolt_per_K": {"300 K": [618, 420, 230, 98], "600 K": [746, 548, 352, 171], "900 K": [803, 605, 407, 216]}, "seebeck_coefficient_by_axis_microvolt_per_K": {"a": {"300 K": [793, 594, 395, 191], "600 K": [825, 627, 428, 226], "900 K": [842, 643, 445, 243]}, "b": {"300 K": [702, 504, 310, 134], "600 K": [774, 575, 377, 180], "900 K": [806, 607, 409, 210]}, "c": {"300 K": [706, 508, 316, 152], "600 K": [803, 605, 407, 215], "900 K": [850, 652, 454, 258]}}, "conductivity_over_relaxation_time_1e18_per_ohm_m_s": {"300 K": [0.0092, 0.091, 0.9, 7.9], "600 K": [0.0067, 0.067, 0.67, 6.2], "900 K": [0.0053, 0.053, 0.53, 5.1]}, "conductivity_over_relaxation_time_by_axis_1e18_per_ohm_m_s": {"a": {"300 K": [0.0073, 0.073, 0.75, 8.3], "600 K": [0.0074, 0.074, 0.74, 7.4], "900 K": [0.0064, 0.064, 0.63, 6.2]}, "b": {"300 K": [0.011, 0.11, 1.0, 8.2], "600 K": [0.0063, 0.063, 0.62, 5.5], "900 K": [0.0044, 0.044, 0.44, 4.0]}, "c": {"300 K": [0.0095, 0.095, 0.91, 7.3], "600 K": [0.0064, 0.064, 0.63, 5.8], "900 K": [0.0053, 0.053, 0.53, 5.0]}}, "fermi_level_below_the_valence_band_top_eV": {"300 K": [-0.15, -0.09, -0.02, 0.05], "600 K": [-0.36, -0.24, -0.12, 0.01], "900 K": [-0.6, -0.42, -0.24, -0.05]}, "conductivity_mass_in_electron_masses": {"300 K": [3.1, 3.1, 3.1, 3.6], "600 K": [4.2, 4.2, 4.2, 4.5], "900 K": [5.3, 5.3, 5.3, 5.6]}, "seebeck_mass_in_electron_masses": {"300 K": [6.1, 6.1, 6.3, 6.7], "600 K": [5.5, 5.5, 5.4, 5.2], "900 K": [4.7, 4.7, 4.7, 4.5]}, "highest_power_factor_over_relaxation_time_1e10_W_per_m_K2_s": {"300 K": 20, "600 K": 27, "900 K": 29}, "doping_at_that_power_factor_per_cm3": {"300 K": 1e+21, "600 K": 1e+21, "900 K": 1e+21}, "seebeck_coefficient_at_that_power_factor_microvolt_per_K": {"300 K": 162, "600 K": 209, "900 K": 240}, "gap_of_these_bands_eV": 6.4}, "ground_state": {"method": "r²SCAN", "program": "dft", "energy_above_hull_meV_per_atom": 0, "magnetic_order": "none"}, "notes_on_the_results": {"notes": ["The bands are r²SCAN's, corrected by a fit to HSE06's own levels at 36 k-points. Near the edges the fit misses a point that is left out of it by about 2 meV, on average.", "The bands have a gap of 6.40 eV, against a gap of 5.38 eV in r²SCAN with spin–orbit coupling.", "Within 0.3 eV of their top, the valence bands have maxima at Γ (one valley), at the zone-boundary point k = (0.5, 0, 0) (one valley, 0.03 eV lower), at Γ (one valley, 0.06 eV lower), at the zone-boundary point k = (0, 0, 0.5) (one valley, 0.06 eV lower) and further off at other points. Here k is in the reciprocal axes of the conventional cell. Valleys with a barrier of under 15 meV between them count as one. Where two bands cross, the interpolation can make the crossing look like a valley.", "The sums count the calculated bands' states within 1.2 eV of the band edges, with BoltzTraP2's limit on the Fermi function's argument (fd._FD_XMAX) set to 60. For the second set, our script finds the mean squared velocity at each energy in bins of 0.005 meV, on up to eight randomly shifted k-meshes.", "BoltzTraP2 interpolated the bands from 302 k-points that symmetry leaves distinct, and misses further points near the edges by about 1 meV. The crystal's lattice planes lie up to 9.4 Å apart, so each k-point near a band edge was put on a line of 12 across the zone, at right angles to those planes. As a check, the sums were repeated with lines of half as many, and with a Fourier series that is smoother from one line to the next, each time with other random shifts. That changes the given tables of Seebeck coefficients and conductivities by 2% or less, with a coefficient's size taken as at least 86 μV/K and at most 500.", "The highest power factor is sought among the dopings of 10¹⁷ to 10²¹ per cm³ that give the coefficient the carriers' own sign, and leave the Fermi level within 0.5 eV of the gap. At 600 and 900 K it is still rising at one of those limits."]}, "run_times": {"this_property": ["r²SCAN+SOC single point with band energies, 4 runs (28 atoms, 24 k-points): from 12 s (bands at 6 k-points) to 2.9 min (bands at 85 k-points) on 16 vCPUs, summing to 4.8 min.", "Gaussian-process model of a hybrid's correction to the bands, 3 runs: 1 to 2 s each on 4 vCPUs (AMD EPYC), summing to 4 s.", "HSE06+SOC single point with band energies, 3 runs (28 atoms, 12 k-points, light settings): from 2.4 min (bands at 9 k-points) to 4.9 min (bands at 12 k-points) on 32 vCPUs (Intel Xeon), summing to 10 min.", "r²SCAN+SOC single point with band energies, 3 runs (28 atoms, 24 k-points, bands at 66 k-points): 2.3 to 9.3 min each on 16 vCPUs (Intel Xeon), summing to 15 min.", "BoltzTraP2, band interpolation and Boltzmann transport, 3 runs (28 atoms, 28 bands): from 19 s (203 irreducible k-points) to 26 s (302 irreducible k-points) on 4 vCPUs (AMD EPYC), summing to 65 s.", "BoltzTraP2, band interpolation and search for valleys (28 atoms, 28 bands, 110 irreducible k-points): 3 s on 4 vCPUs (AMD EPYC).", "Together these used 11 vCPU-hours."]}}